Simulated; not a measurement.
{"formula": "CsBaCuF6", "space_group": "C2/m", "property": "band gap", "method": {"name": "HSE06, without phonons or spin–orbit coupling", "program": "dft", "known_error": "In our tests on 44 magnetic insulators of 3d metals, HSE06 missed the measured gap, mostly an edge of absorption, by 0.7 eV on average, and was usually too wide."}, "notes": ["Whether the gap is direct is judged in the zone of the magnetic cell, which is twice as large as the crystal's primitive cell and folds its bands.", "Excitations within a partly filled d shell can absorb light far below this gap.", "The remaining notes are on the crystal's structure and ground state.", "r²SCAN can choose the wrong magnetic order, or give one to a crystal that really has none."], "caution": "The crystal's structure or ground state is in some doubt; see the notes after the results.", "structure": {"cell": {"a": 12.484, "b": 8.324, "c": 7.999, "beta": 125.43}, "sites": [["Cs", "4i", 0.3384, 0, 0.5555], ["Ba", "4e", 0.25, 0.25, 0], ["Cu", "2a", 0, 0, 0], ["Cu", "2c", 0, 0, 0.5], ["F", "4i", 0.0706, 0, 0.8428], ["F", "4i", 0.3809, 0, 0.1772], ["F", "8j", 0.1224, 0.1502, 0.592], ["F", "8j", 0.1231, 0.1635, 0.1656]], "relaxed_in": "r²SCAN", "starting_structure": "a calculated one from the Alexandria database"}, "values": {"band_gap_eV": 3.06, "gap_type": "direct", "least_direct_gap_eV": 3.06}, "ground_state": {"method": "r²SCAN", "program": "dft", "energy_above_hull_meV_per_atom": 49, "band_gap_eV": 1.15, "magnetic_order": "antiferromagnetic", "kind_of_order_is_decided_in_this_method": false}, "notes_on_the_results": {"notes": ["The remaining notes are on the crystal's structure and ground state.", "The magnetic order is undecided, since the lowest states are too close to rank with confidence. The spins lie 7.5 Å or more apart and hardly couple, so they would be paramagnetic at all but the lowest temperatures.", "The gap depends on the order: in r²SCAN and on the same k-points, another state, with a net moment of 1.0 μB per formula unit, has a gap that is 0.13 eV narrower."]}, "run_times": {"this_property": ["HSE06 single point with band energies (36 atoms, 15 k-points, bands at 7 k-points, spin-polarised): 3.5 min on 32 vCPUs (Intel Xeon)."]}}